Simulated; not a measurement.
{"formula": "Sb2(SO4)3", "space_group": "R-3c", "property": "Mössbauer parameters", "of": {"nucleus": "121Sb"}, "method": {"name": "r²SCAN", "program": "dft", "known_error": "In our tests its isomer shifts missed 16 measured ones by 0.5 mm/s on average, and its quadrupole couplings missed 83 measured ones of various elements, three of them Sb's, by 10% in the median."}, "notes": ["The parameters are for atoms at rest. Velocities are for the γ ray of 37.13 keV. The coupling is eQVzz, for the ground level's tabulated quadrupole moment Q of −543 mb (Stone, IAEA, INDC(NDS)-0833, 2021).", "The isomer shift is against InSb, from the density at the nucleus by a straight line that is fitted to the measured shifts of 16 sites. In our tests that line put InSb itself at +0.47 mm/s, and not at zero. How well it ranks similar crystals hasn't been tested.", "Spin–orbit coupling is left out, which can move the gradients at and beside Sb. In our tests it moved some heavy elements' by next to nothing, and Bi's in Bi₂Se₃ by over half.", "The remaining notes are on the crystal's structure and ground state.", "The gap in r²SCAN is typically 20 to 30% too narrow, by our tests.", "With spin–orbit coupling a gap in r²SCAN is usually too narrow, so it needn't be nearer the real one than the gap without."], "structure": {"cell": {"a": 9.269, "c": 20.336}, "sites": [["Sb", "12c", 0, 0, 0.1477], ["S", "18e", 0.3459, 0, 0.25], ["O", "36f", 0.0007, 0.2634, 0.1896], ["O", "36f", 0.0364, 0.1832, 0.5815]], "relaxed_in": "r²SCAN", "starting_structure": "a calculated one from the Alexandria database"}, "values": {"sites": {"Sb": {"isomer_shift_mm_per_s": -7.56, "quadrupole_coupling_mm_per_s": 11.39, "Vzz_1e21_V_per_m2": -26.0, "asymmetry": 0, "Vzz_axis": "along c"}}}, "ground_state": {"method": "r²SCAN", "program": "dft", "energy_above_hull_meV_per_atom": 18, "magnetic_order": "none"}, "notes_on_the_results": {"notes": ["By Löwdin's projections, Sb's valence shell holds 1.80 s and 1.58 p electrons, of which the p orbital along the axis of Vzz holds 0.66 electrons, and the two across it 0.46 each on average. These counts move charge from anions to cations, so they compare only between sites with like neighbours, and to about 0.03 electron. In our tests such counts followed large changes of a gradient, but not always those of about 10%. In a few test crystals an s electron was worth about −19 mm/s of shift, and a p electron +1.", "The remaining notes are on the crystal's structure and ground state.", "The crystal lies 18 meV per atom above another structure of this formula, one from OQMD in space group P2_1/c."]}, "run_times": {"this_property": ["r²SCAN single point with electric field gradients (34 atoms, 80 k-points): 17 s on 16 vCPUs (Intel Xeon).", "r²SCAN single point (34 atoms, 80 k-points): 14 s on 16 vCPUs (Intel Xeon).", "Together these used 8.3 vCPU-minutes."]}}